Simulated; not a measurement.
{"series": "Core levels after adsorption of compounds of C on bare α-Al₂O₃(0001)", "what_changes": "the ligands", "about": "These values are gathered from the members' own records, and the series may have further members that aren't given here. A pair of members is compared in the methods that have both. The methods disagree on it if two put it in opposite orders, each by more than any stated margin, and it's otherwise too close to tell if one is within that margin. Signs are counted likewise. A percentage is null where the mean size is within the margin. Agreement between methods doesn't show that they're right.", "quantities": [{"quantity": "F 1s binding energy from the clean face's vacuum level, in eV", "methods_and_checks": ["Plane-wave PAW DFT in VASP 6.6.1, as the difference of total energies with and without a core hole, corrected on a surface for the hole's periodic images. Each functional takes the same structure, which r²SCAN+rVV10 in our DFT code relaxed, mostly from a learned potential's proposal. Each element's binding energies are tied to one measured line, so the functionals' agreement on their size shows little, and it's their changes between members that test them. The runs have a frozen core, and on our test molecules r²SCAN's 2p shifts of Al, Si, P and S were on average 6 to 7% larger than all-electron PySCF's, by up to 0.6 eV, and some metals' were off by as large a share or more. A small shift whose initial- and final-state parts nearly cancel can be off by a larger one. A member with unlike atoms of an element gives the sort that its note names. Unless the quantity names an element, that atom can be of another element from one member to the next, as the one that binds comes first. Outside metals each face has its own zero, its vacuum level, so a change of binding energy between faces includes that of their potentials, and spectra wouldn't show it as it stands. Members can differ in their site and coverage, and their own records have the known errors."], "members": [{"member": "CH3F", "note": "1s of F in CH3F, bonded to C, and to Al of the surface; its own record has a doubt; its sort is unchecked against measurements. Its energy was slow to settle, probably as electrons drifted into a level that the hole pulls down, so every functional's value may include some or all of that transfer.", "HSE06": 693.96, "PBEsol": 694.0}, {"member": "CH2F2", "note": "1s of F in CH2F2, bonded to C, and to Al of the surface; its sort is unchecked against measurements", "r²SCAN": 693.91, "HSE06": 693.88, "PBEsol": 693.86}, {"member": "CHF3", "note": "1s of F in CHF3, bonded to C, and to Al of the surface; its sort is unchecked against measurements", "r²SCAN": 694.14, "HSE06": 694.11, "PBEsol": 694.05}, {"member": "CF4", "note": "1s of F in CF4, bonded to C, and to Al of the surface; its sort is unchecked against measurements", "r²SCAN": 695.23, "HSE06": 695.23, "PBEsol": 695.08}]}, {"quantity": "shift of the named atom's line from the free molecule's, in eV", "methods_and_checks": ["Plane-wave PAW DFT in VASP 6.6.1, as the difference of total energies with and without a core hole, corrected on a surface for the hole's periodic images. Each functional takes the same structure, which r²SCAN+rVV10 in our DFT code relaxed, mostly from a learned potential's proposal. Each element's binding energies are tied to one measured line, so the functionals' agreement on their size shows little, and it's their changes between members that test them. The runs have a frozen core, and on our test molecules r²SCAN's 2p shifts of Al, Si, P and S were on average 6 to 7% larger than all-electron PySCF's, by up to 0.6 eV, and some metals' were off by as large a share or more. A small shift whose initial- and final-state parts nearly cancel can be off by a larger one. A member with unlike atoms of an element gives the sort that its note names. Unless the quantity names an element, that atom can be of another element from one member to the next, as the one that binds comes first. Outside metals each face has its own zero, its vacuum level, so a change of binding energy between faces includes that of their potentials, and spectra wouldn't show it as it stands. Members can differ in their site and coverage, and their own records have the known errors."], "members": [{"member": "CH3F", "note": "1s of F in CH3F, bonded to C, and to Al of the surface; counted from free CH3F's F bonded to C; its own record has a doubt; its sort is unchecked against measurements. Its energy was slow to settle, probably as electrons drifted into a level that the hole pulls down, so every functional's value may include some or all of that transfer.", "HSE06": 1.14, "PBEsol": 1.04}, {"member": "CH2F2", "note": "1s of F in CH2F2, bonded to C, and to Al of the surface; counted from free CH2F2's F bonded to C; its sort is unchecked against measurements", "r²SCAN": 0.2, "HSE06": 0.17, "PBEsol": 0.09}, {"member": "CHF3", "note": "1s of F in CHF3, bonded to C, and to Al of the surface; counted from free CHF3's F bonded to C; its sort is unchecked against measurements", "r²SCAN": -0.42, "HSE06": -0.45, "PBEsol": -0.5}, {"member": "CF4", "note": "1s of F in CF4, bonded to C, and to Al of the surface; counted from free CF4's F bonded to C; its sort is unchecked against measurements", "r²SCAN": -0.16, "HSE06": -0.19, "PBEsol": -0.25}]}, {"quantity": "C 1s binding energy from the clean face's vacuum level, in eV", "methods_and_checks": ["Plane-wave PAW DFT in VASP 6.6.1, as the difference of total energies with and without a core hole, corrected on a surface for the hole's periodic images. Each functional takes the same structure, which r²SCAN+rVV10 in our DFT code relaxed, mostly from a learned potential's proposal. Each element's binding energies are tied to one measured line, so the functionals' agreement on their size shows little, and it's their changes between members that test them. The runs have a frozen core, and on our test molecules r²SCAN's 2p shifts of Al, Si, P and S were on average 6 to 7% larger than all-electron PySCF's, by up to 0.6 eV, and some metals' were off by as large a share or more. A small shift whose initial- and final-state parts nearly cancel can be off by a larger one. A member with unlike atoms of an element gives the sort that its note names. Unless the quantity names an element, that atom can be of another element from one member to the next, as the one that binds comes first. Outside metals each face has its own zero, its vacuum level, so a change of binding energy between faces includes that of their potentials, and spectra wouldn't show it as it stands. Members can differ in their site and coverage, and their own records have the known errors."], "members": [{"member": "CH3F", "note": "1s of C in CH3F, bonded to 3 H and F; its own record has a doubt; its sort is unchecked against measurements. Its energy was slow to settle, probably as electrons drifted into a level that the hole pulls down, so every functional's value may include some or all of that transfer.", "PBEsol": 293.21}, {"member": "CH2F2", "note": "1s of C in CH2F2, bonded to 2 H and 2 F; its own record has a doubt; its sort is unchecked against measurements. Its energy was slow to settle, probably as electrons drifted into a level that the hole pulls down, so every functional's value may include some or all of that transfer.", "HSE06": 295.91, "PBEsol": 295.39}, {"member": "CHF3", "note": "1s of C in CHF3, bonded to H and 3 F; its own record has a doubt; its sort is unchecked against measurements. Its energy was slow to settle, probably as electrons drifted into a level that the hole pulls down, so every functional's value may include some or all of that transfer. Its values, but for PBEsol's, are from a second start, which stops sooner, with less transfer of electrons, and where a transfer is real the first may be the better.", "HSE06": 298.49, "PBEsol": 297.87}, {"member": "CF4", "note": "1s of C in CF4, bonded to 4 F; its own record has a doubt; its sort is unchecked against measurements. Its energy was slow to settle, probably as electrons drifted into a level that the hole pulls down, so every functional's value may include some or all of that transfer. Its values, but for PBEsol's, are from a second start, which stops sooner, with less transfer of electrons, and where a transfer is real the first may be the better.", "HSE06": 301.85, "PBEsol": 301.07}]}, {"quantity": "shift from the substrate's own line, of a surface atom that the species has changed, in eV", "methods_and_checks": ["Plane-wave PAW DFT in VASP 6.6.1, as the difference of total energies with and without a core hole, corrected on a surface for the hole's periodic images. Each functional takes the same structure, which r²SCAN+rVV10 in our DFT code relaxed, mostly from a learned potential's proposal. Each element's binding energies are tied to one measured line, so the functionals' agreement on their size shows little, and it's their changes between members that test them. The runs have a frozen core, and on our test molecules r²SCAN's 2p shifts of Al, Si, P and S were on average 6 to 7% larger than all-electron PySCF's, by up to 0.6 eV, and some metals' were off by as large a share or more. A small shift whose initial- and final-state parts nearly cancel can be off by a larger one. A member with unlike atoms of an element gives the sort that its note names. Unless the quantity names an element, that atom can be of another element from one member to the next, as the one that binds comes first. Outside metals each face has its own zero, its vacuum level, so a change of binding energy between faces includes that of their potentials, and spectra wouldn't show it as it stands. Members can differ in their site and coverage, and their own records have the known errors."], "members": [{"member": "CH3F", "note": "2p3/2 of surface Al bonded to 3 O, and to F of the species; its sort is unchecked against measurements", "r²SCAN": 0.22, "HSE06": 0.28, "PBEsol": 0.33}, {"member": "CH2F2", "note": "2p3/2 of surface Al bonded to 3 O, and to F of the species; its sort is unchecked against measurements", "r²SCAN": 0.27, "HSE06": 0.34, "PBEsol": 0.37}, {"member": "CHF3", "note": "2p3/2 of surface Al bonded to 3 O, and to F of the species; its sort is unchecked against measurements", "r²SCAN": 0.35, "HSE06": 0.43, "PBEsol": 0.44}, {"member": "CF4", "note": "2p3/2 of surface Al bonded to 3 O, and to F of the species; its sort is unchecked against measurements", "r²SCAN": 0.4, "HSE06": 0.48, "PBEsol": 0.48}], "agreement": {"margin": 0.1, "all methods": {"on_each_member's_sign": {"agree": 4, "disagree": 0}, "on_each_pair's_order": {"agree": 3, "disagree": 0, "too_close_to_tell": 3}}, "HSE06 against r²SCAN": {"on_each_member's_sign": {"agree": 4, "disagree": 0}, "on_each_pair's_order": {"agree": 3, "disagree": 0, "too_close_to_tell": 3}, "mean_difference": 0.0725, "mean_absolute_difference_as_percent_of_the_mean_size": 23.4, "mean_absolute_difference_in_changes_between_members_as_percent_of_their_mean_size": 11.3}, "PBEsol against r²SCAN": {"on_each_member's_sign": {"agree": 4, "disagree": 0}, "on_each_pair's_order": {"agree": 3, "disagree": 0, "too_close_to_tell": 3}, "mean_difference": 0.095, "mean_absolute_difference_as_percent_of_the_mean_size": 30.6, "mean_absolute_difference_in_changes_between_members_as_percent_of_their_mean_size": 16.1}}}]}